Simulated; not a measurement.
{"formula": "SrCeP2", "space_group": "R-3m", "property": "effective masses", "method": {"name": "r²SCAN+rVV10 without spin–orbit coupling or phonons, as the bare bands' conductivity masses, averaged over each edge's carriers at 300 K", "program": "The DFT code and BoltzTraP2 26.3.1"}, "notes": ["A carrier's mass is the harmonic mean over directions.", "The distance to the next band is the least at one k-point, among the states within 0.1 eV of the edge.", "A density-of-states mass gives the effective density of states at 300 K, and can lie under the conductivity mass where a band isn't parabolic.", "Spin–orbit coupling splits a degenerate valence top, and can make the holes' density-of-states mass lighter.", "Coordinates of k are in the reciprocal axes of the conventional cell.", "The remaining notes are on the crystal's structure and ground state.", "r²SCAN leaves the 4f electron of trivalent Ce at the Fermi level, which can make an insulator a metal. A partly filled 4f shell has several states in r²SCAN, and a calculation can end in one that is up to 0.1 eV per atom above the lowest."], "caution": "Some of these results are doubtful; see the notes after them.", "values": {"electron_mass_mₑ": 26, "electron_masses_by_direction_mₑ": {"in the ab plane": 33, "along c": 18}, "electron_density_of_states_mass_mₑ": 21, "effective_density_of_conduction_states_at_300_K_per_cm3": 2.3e+21, "conduction_bottom_at": "zone-boundary point k = (0, 0, 1.5)", "distance_to_the_next_conduction_band_eV": 0.06, "hole_mass_mₑ": 1.3, "hole_masses_by_direction_mₑ": {"in the ab plane": 1.2, "along c": 1.6}, "hole_density_of_states_mass_mₑ": 2.2, "effective_density_of_valence_states_at_300_K_per_cm3": 8.1e+19, "valence_top_at": "Γ", "distance_to_the_next_valence_band_eV": 0.0}, "structure": {"cell": {"a": 4.206, "c": 20.731}, "sites": [["Sr", "3a", 0, 0, 0], ["Ce", "3b", 0, 0, 0.5], ["P", "6c", 0, 0, 0.2394]], "relaxed_in": "r²SCAN+rVV10", "starting_structure": "a calculated one from the Alexandria database"}, "ground_state": {"method": "r²SCAN+rVV10", "program": "dft", "energy_above_hull_meV_per_atom": 0, "magnetic_order": "none"}, "notes_on_the_results": {"notes": ["Two bands meet at the valence top, to within 5 meV.", "HSE06 puts the conduction bottom at zone-boundary point k = (0, 0.5, 1), so the electrons' masses may differ from these.", "The conduction band may be cerium's 4f, which r²SCAN misplaces.", "The remaining notes are on the crystal's structure and ground state.", "At its size, the gap in r²SCAN+rVV10 is typically 20 to 40% too narrow, by our tests, and can be under half the real one.", "Its Ce comes out tetravalent, with no moment, which is doubtful in a compound without N, O, F or Cl: in our tests Ce was trivalent in all 30 such compounds that had a gap and a measured structure, though most of their formulas ask for that. So the real crystal, if it exists, may have moments on Ce, and then a narrower gap or none, whatever the method's usual error."], "on_the_method": {"known_error": "We have no test on bands as narrow as its electrons', whose masses depend strongly on the functional, and whose real carriers often hop as small polarons."}}, "run_times": {"this_property": ["r²SCAN+rVV10 single point with band energies, 6 runs (4 atoms, 242 k-points): from 6 s (bands at 58 k-points) to 15 s (bands at 261 k-points) on 4 vCPUs, summing to 70 s.", "BoltzTraP2, band interpolation and Boltzmann transport (4 atoms, 10 bands, 636 irreducible k-points): 50 s on 4 vCPUs (AMD EPYC).", "Together these used 8.0 vCPU-minutes."]}}